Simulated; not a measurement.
{"formula": "Zn2Sn2AsP3", "space_group": "C2", "property": "dielectric response", "method": {"name": "r²SCAN perturbation theory, at 0 K", "program": "dft", "known_error": "In our tests against measurements, in r²SCAN, electronic permittivities of main-group and closed-shell compounds were typically 4% too high (65 crystals), and static ones under 20 were 4% off (85, mostly measured at room temperature)."}, "notes": ["In our tests on crystals that have gaps under 1.5 eV and no Pb or Bi, the electronic permittivity was up to 40% off.", "The indices and the reflectance, at normal incidence, hold well below the gap and above the vibrations, and the polarisability is by Clausius and Mossotti's relation. A single permittivity is a mean over directions, and the single index and the reflectance follow from the mean electronic permittivity. The principal indices are listed lowest first, and the birefringence is their spread.", "Tensors have x along a and y in the plane of a and b, and a Born tensor is that of the atom at its site's listed position, with a row for each direction of the field. An element's sites are numbered in the structure's order.", "The listed frequencies are harmonic, at Γ and transverse, with each degenerate set given once. Stability away from Γ wasn't calculated.", "The static permittivity is for a cell that keeps its shape, so it leaves out any part from a piezoelectric strain.", "The values leave out spin–orbit coupling."], "caution": "Some of these results are doubtful; see the notes after them.", "values": {"static_permittivity": 13.4, "electronic_permittivity": 11.2, "ionic_permittivity": 2.25, "refractive_index": 3.34, "principal_refractive_indices": [3.323, 3.341, 3.367], "birefringence": 0.044, "reflectance_below_the_gap": 0.291, "electronic_polarisability_Å3_per_formula_unit": 34.3, "static_permittivity_tensor": [[13.7, 0, 0], [0, 13.4, 0], [0, 0, 13.2]], "electronic_permittivity_tensor": [[11.3, 0, -0.1], [0, 11.2, 0], [-0.1, 0, 11.1]], "born_charges_e": [{"site": "Zn", "mean": 1.77, "tensor": [[1.79, 0.02, -0.06], [-0.14, 1.77, 0.18], [-0.04, -0.17, 1.75]]}, {"site": "Sn", "mean": 2.52, "tensor": [[2.6, -0.16, 0.1], [0.14, 2.46, -0.38], [0.06, 0.31, 2.5]]}, {"site": "As", "mean": -1.86, "tensor": [[-2.03, 0, 0.17], [0, -1.71, 0], [0.03, 0, -1.86]]}, {"site": "P1", "mean": -2.28, "tensor": [[-2.45, 0, -0.06], [0, -2.08, 0], [0.08, 0, -2.29]]}, {"site": "P2", "mean": -2.22, "tensor": [[-2.15, -0.04, -0.1], [0.03, -2.34, 0.03], [-0.08, -0.03, -2.17]]}], "infrared_active_frequencies_cm-1": [79, 81, 98, 101, 108, 114, 171, 172, 200, 219, 223, 227, 303, 307, 310, 316, 319, 328, 333, 342, 344], "permittivity_that_each_adds": [0.0, 0.0, 0.04, 0.0, 0.0, 0.0, 0.04, 0.01, 0.0, 0.17, 0.1, 0.15, 0.19, 0.35, 0.09, 0.55, 0.31, 0.12, 0.02, 0.05, 0.08], "other_optical_frequencies_cm-1": [], "highest_polar_longitudinal_frequency_cm-1": 352}, "structure": {"cell": {"a": 12.781, "b": 5.695, "c": 5.71, "beta": 116.55}, "sites": [["Zn", "4c", 0.1293, 0, 0.8695], ["Sn", "4c", 0.1256, 0.512, 0.379], ["As", "2a", 0, 0.229, 0], ["P", "2b", 0, 0.7797, 0.5], ["P", "4c", 0.2501, 0.2582, 0.7693]], "relaxed_in": "r²SCAN", "starting_structure": "a calculated one from the Open Quantum Materials Database"}, "ground_state": {"method": "r²SCAN", "program": "dft", "energy_above_hull_meV_per_atom": 3, "magnetic_order": "none"}, "notes_on_the_results": {"notes": ["The k-mesh may be coarse for the vibrations. It wasn't refined further, since a small error in their forces would change the static permittivity by under 4%.", "The least direct gap is only 1.00 eV in r²SCAN, whose gaps are usually too narrow, so the electronic permittivity and the figures that follow from it may be too large. In our tests r²SCAN's ε∞ was 7% above measurement in GaAs, but 29% in Cu₂O, whose band edge has d states.", "Of the 2.25 that the ions add to the mean permittivity, 0.55 comes from the vibration at 316 cm⁻¹ (kinetic energy 78% P and 16% Zn), 0.35 from that at 307 cm⁻¹ (86% P) and 0.31 from that at 319 cm⁻¹ (80% P and 14% Sn). The lowest vibration that adds 0.1 or more is at 219 cm⁻¹ (66% As and 30% Zn), and adds 0.17. The polar vibrations' mean frequency, weighted by what each adds and taken over inverse squares, is 288 cm⁻¹. That leaves out those under 219 cm⁻¹, which together add only 0.10.", "The lowest optical vibration's kinetic energy is 43% Sn, 34% Zn, 13% As and 10% P, and the highest one's 87% P.", "The remaining notes are on the crystal's structure and ground state.", "At its size, the gap in r²SCAN is typically 20 to 40% too narrow, by our tests, and can be under half the real one."]}, "run_times": {"this_property": ["r²SCAN DFPT Γ-point phonons, permittivity and Born charges with their ground state (8 atoms, 128 k-points, 9×9×9 k-mesh for the density and further k-points of its own for the field's response): 2.2 min on 16 vCPUs (AMD EPYC)."]}}